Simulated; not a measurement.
{"formula": "Li2TiIr2ZnGa2", "space_group": "P-4m2", "property": "Bader charges", "method": {"name": "r²SCAN, with Bader's analysis of the density", "program": "our DFT code", "known_error": "In our tests on over 100 crystals, our DFT code's and VASP's mean charges of an element differed by 0.01 e in the median, and by about 0.3 e at most, in perchlorates, where our DFT code's match a calculation with all the electrons."}, "notes": ["Sites are numbered by element in the order of the structure's list, and are given only where an element's atoms differ by 0.05 e or more.", "A Bader charge is not an oxidation state: in a salt it's usually smaller, and in an alloy it also counts how the atoms share the space.", "Our own script averages the atoms' charges, and gives any maximum of the density on a bond between two like atoms of a non-metal or metalloid to those atoms.", "Electrons between the atoms, as in an electride, count as an atom's unless the density has a maximum there.", "The values leave out spin–orbit coupling."], "structure": {"cell": {"a": 4.26, "c": 6.075}, "sites": [["Li", "2g", 0, 0.5, 0.2712], ["Ti", "1a", 0, 0, 0], ["Ir", "2g", 0, 0.5, 0.7578], ["Zn", "1c", 0.5, 0.5, 0.5], ["Ga", "1b", 0.5, 0.5, 0], ["Ga", "1d", 0, 0, 0.5]], "relaxed_in": "r²SCAN", "starting_structure": "a calculated one from the Open Quantum Materials Database"}, "values": {"mean_charges_e": {"Li": 0.84, "Ti": 1.43, "Ir": -1.81, "Zn": 0.2, "Ga": 0.16}, "charges_of_unlike_sites_e": {"Ga1": 0.29, "Ga2": 0.03}, "mean_basin_volumes_Å3": {"Li": 3.1, "Ti": 10.4, "Ir": 24.9, "Zn": 13.7, "Ga": 15.1}}, "ground_state": {"method": "r²SCAN", "program": "our DFT code", "energy_above_hull_meV_per_atom": 4, "magnetic_order": "none"}, "run_times": {"this_property": ["Our DFT code, r²SCAN single point with Bader charges (8 atoms, 768 k-points): 39 s on 4 vCPUs (Intel Xeon)."]}}